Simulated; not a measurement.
{"formula": "RbNi2Se3", "space_group": "R-3m", "property": "electric field gradients and quadrupole couplings", "method": {"name": "r²SCAN", "program": "our DFT code", "known_error": "In our tests on 74 crystals, 83 quadrupole couplings of various elements lay typically 10% from the measured ones, and within 25% four times in five, though small ones can be far off."}, "notes": ["The gradients are for atoms at rest. Vzz is the tensor's principal value of largest size. A coupling is the size of eQVzz/h, for the isotope's tabulated quadrupole moment Q (Stone, IAEA, INDC(NDS)-0833, 2021). A site's number counts its element's sites in the structure's order."], "caution": "Some of these results are doubtful; see the notes after them.", "structure": {"cell": {"a": 6.986, "c": 20.588}, "sites": [["Rb", "6c", 0, 0, 0.1986], ["Ni", "3a", 0, 0, 0], ["Ni", "9e", 0.5, 0, 0], ["Se", "18h", 0.1619, 0.8381, 0.6088]], "relaxed_in": "r²SCAN", "starting_structure": "a calculated one, made by putting other elements into a structure from the Materials Project or the Crystallography Open Database and relaxing it with the learned potential PET-OMat"}, "values": {"sites": {"Rb": {"Vzz_1e21_V_per_m2": -2.81, "asymmetry": 0.0, "Vzz_axis": "along c", "isotope": "87Rb", "quadrupole_coupling_size_MHz": 9.08, "highest_NQR_line_MHz": 4.54}, "Ni1": {"Vzz_1e21_V_per_m2": 0.3, "asymmetry": 0.0, "isotope": "61Ni", "quadrupole_coupling_size_MHz": 1.16, "highest_NQR_line_MHz": 0.581}, "Ni2": {"Vzz_1e21_V_per_m2": -9.99, "asymmetry": 0.05, "isotope": "61Ni", "quadrupole_coupling_size_MHz": 39.1, "highest_NQR_line_MHz": 19.6}, "Se": {"Vzz_1e21_V_per_m2": -7.66, "asymmetry": 0.63}}}, "ground_state": {"method": "r²SCAN", "program": "our DFT code", "energy_above_hull_meV_per_atom": 2, "magnetic_order": "none"}, "notes_on_the_results": {"notes": ["The gradient at Ni1 and Ni2 is less sure than the known error says. In our repeats of gradients over 0.3 × 10²¹ V/m² that passed our other checks, our DFT code's and VASP's sizes differed by over a quarter at 17 of 48 sites of Ni and 12 of 44 of Ir, against 4% of all others.", "The remaining notes are on the crystal's structure and ground state.", "At its size, the gap in r²SCAN is typically 20 to 40% too narrow, by our tests, and can be under half the real one."]}, "run_times": {"this_property": ["Our DFT code, r²SCAN single point with electric field gradients (12 atoms, 162 k-points): 13 s on 4 vCPUs (AMD EPYC)."]}}